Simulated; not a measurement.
{"formula": "Rb2NaNp3S8", "space_group": "Pc", "property": "a calculation that gave no result", "of": {"calculation": "an absorption spectrum", "settings": {"gap": "HSE06", "wavelength": 589, "thickness": 500}}, "method": {"name": "an absorption spectrum, for the crystal as relaxed in r²SCAN+rVV10", "program": "dft"}, "notes": ["The remaining notes are on the crystal's structure and ground state.", "A partly filled 5f shell has several states in r²SCAN, and a calculation can end in one that is up to 0.1 eV per atom above the lowest, with another gap and another ranking of the magnetic orders. An order of the 5f electrons can distort a crystal far more here than it really does: in our tests it strained a cubic one by 3.5%.", "The ground state's moments on neptunium are the spins alone, without the orbital moments that spin–orbit coupling brings. The real moments on neptunium, and their order, may be quite different, or they may vanish.", "With moments on an open 5f shell, the gap in r²SCAN+rVV10 was typically one to two thirds of HSE06's in our tests, both without spin–orbit coupling, which may narrow them.", "r²SCAN+rVV10 can choose the wrong magnetic order, or give one to a crystal that really has none."], "caution": "The crystal's structure or ground state is in some doubt; see the notes after the results.", "structure": {"cell": {"a": 8.088, "b": 8.027, "c": 13.892, "beta": 106.55}, "sites": [["Rb", "2a", 0, 0.2484, 0], ["Rb", "2a", 0.0046, 0.2514, 0.3394], ["Na", "2a", 0.5117, 0.2517, 0.421], ["Np", "2a", 0.4887, 0.2476, 0.9145], ["Np", "2a", 0.4963, 0.0031, 0.6671], ["Np", "2a", 0.4965, 0.4982, 0.6673], ["S", "2a", 0.3092, 0.2532, 0.7173], ["S", "2a", 0.3128, 0.0086, 0.9742], ["S", "2a", 0.3148, 0.4877, 0.978], ["S", "2a", 0.3175, 0.2574, 0.2105], ["S", "2a", 0.6783, 0.2597, 0.6295], ["S", "2a", 0.6781, 0.4815, 0.8555], ["S", "2a", 0.6795, 0.0149, 0.8588], ["S", "2a", 0.6809, 0.2516, 0.1141]], "relaxed_in": "r²SCAN+rVV10", "starting_structure": "a calculated one from the Alexandria database"}, "ground_state": {"method": "r²SCAN+rVV10", "program": "dft", "energy_above_hull_meV_per_atom": 83, "magnetic_order": "ferromagnetic", "kind_of_order_is_decided_in_this_method": false}, "notes_on_the_results": {"notes": ["The electrons settled in another state when the spectrum was calculated.", "The remaining notes are on the crystal's structure and ground state.", "The crystal's relaxation began in space group R3m with 14 atoms in the primitive cell, and didn't keep that symmetry.", "The magnetic order is undecided, since an order that lay near or below parallel spins in rougher runs has no final run on this structure."]}, "run_times": {"this_calculation": ["r²SCAN+rVV10 single point with independent-particle optics, with its SCF unconverged, 2 runs (28 atoms, 48 k-points, 222 empty bands, spin-polarised): 34 to 49 min each on 16 vCPUs (Intel Xeon).", "r²SCAN+rVV10 single point with independent-particle optics (28 atoms, 48 k-points, 222 empty bands, k·p interpolation between the k-points, spin-polarised): 2.6 h on 32 vCPUs (Intel Xeon).", "Together these used 107 vCPU-hours."]}}